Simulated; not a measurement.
{"property": "capture of carriers at a defect's level", "host": "wurtzite GaN", "formula": "GaN", "space_group": "P6_3mc", "defect": "B on a site of Ga next to an interstitial F", "symbol": "B_Ga–F_i", "level": "(+1/0)", "series": ["Capture at the levels of B_Ga–F_i in wurtzite GaN", "Capture at the (+1/0) level of B_Ga in wurtzite GaN, alone and with a neighbouring defect", "Capture at the (+1/0) level of F_i in wurtzite GaN, alone and with a neighbouring defect"], "method": "Every value is calculated by DFT, and not measured, in our plane-wave PAW DFT code. Each is under its method's name: the screened hybrid HSE06; DD-r²SCAN, which is r²SCAN with a share of 1/ε∞ = 0.184 of unscreened exact exchange; the middle-range hybrid HISS; or plain r²SCAN, whose gap is too narrow. The cell has 156 sites, on r²SCAN's lattice, with one mean-value k-point and smooth cutoffs centred on 510 eV (HSE06 and HISS) and 570 eV (DD-r²SCAN and r²SCAN). Each charge's start came from a search of many sites, shapes and spins in r²SCAN and HSE06, on an earlier build. HSE06 relaxed those starts. To find two states that a downhill path joins, one charge's structure is then given the other charge and relaxed. Each method relaxed both states at those spins, and followed each along the line through the minima, with closed shells kept unpolarised. Lower electronic states were searched for at both minima's structures, and not at the other points. The points take a looser SCF tolerance than the default, which moved a test's energy by under 0.2 meV. Where the carrier leaves its orbital on the defect, the difference of the two curves is extended as a straight line. Levels have Kumagai and Oba's correction (Phys. Rev. B 89, 195205), and count from that method's own band edges. The ions beyond the cell are added, as a second vibration that a point charge displaces, to the relaxation energies, Huang–Rhys factors, light, barriers and cross-sections. Cross-sections follow Alkauskas, Yan and Van de Walle (Phys. Rev. B 90, 075202), on each method's anharmonic curves. All take HSE06's electron–phonon coupling with the bands within 26 meV of the edge, uncorrected for the cell's charge, and a point charge's Sommerfeld factor at HSE06's harmonic mean mass. That analysis is by our own code. There is no spin–orbit coupling, dispersion term, vibrational entropy or narrowing of the gap by vibrations.", "lab_check": {"result": "This kind missed most of the marks that were set before it was compared with measurements. Only its levels passed. The figures are HSE06's, mostly for Si, Ge and GaN, and no gate oxide or silicon nitride was checked.", "levels": "Passed in HSE06 and DD-r²SCAN, and missed in the other two. 55 of 57 were found, and missed by 0.13 eV on average (10% of the gap), and by up to 0.67. DD-r²SCAN's missed by 0.13, HISS's by 0.18 and r²SCAN's by 0.28. Differences within a host missed by 0.14 eV, which is 90% of their mean size, though those over 0.2 eV had the right sign in 93% of pairs. The only three in oxides (Ga₂O₃ and ZnO) were all about 0.4 eV too shallow (34 to 71% of their depth). HSE06's gaps of GaN and AlN are 8% too narrow, and the other hybrids' 5 to 16% too wide. Oxides' gaps may be further off.", "relaxation_energies": "Missed. 20 were too large by 0.17 eV on average (53% of the measured mean), as an offset and not a factor, and the other hybrids' were larger still. In GaN about 0.07 eV of that comes from how the measured ones are defined. Changes within a host were good to 28%, and those over 0.1 eV had the right sign in 96% of pairs. Ten phonon energies were 37% too low, largely as they leave out the ions beyond the cell.", "light": "Missed. All 16 energies were too low, by 0.45 eV on average (17%; DD-r²SCAN's missed by 12% and HISS's by 11%) and by up to 1.3 in ZnO, though changes over 0.2 eV within a host all had the right sign. Ten widths in GaN were within 11% on average, but their order was unreliable.", "cross_sections": "Missed badly. 30 of 44 got a value. The 16 that release under three times their relaxation energy were off by a median factor of 10, and by up to 10⁵. The other 14 were off by a median factor of about 6,000, and by up to 10¹⁰ or more, nearly all too low, as were all 7 at attractive centres.", "barriers": "Missed. The cross-sections' own had a value for only 11, which missed by 0.02 eV on average, or as much as their size. Of the 16 classical barriers on the curves, 8 were under 0.1 eV, and the rest were 0.12 to 2.3 eV. So a high barrier or a small cross-section here doesn't show that the real capture is slow."}, "known_error": "A random sample, of 69 levels of 25 defects, was repeated in HSE06 in a cell about twice as large, at one k-point. In gaps over 2 eV the levels moved by 0.3% of the gap on average, the relaxation energies by 1.5% of their mean and the barriers by 5% of theirs. In narrower gaps those were 1.3%, 7% and 27%, the last mostly in a few cases. Cross-sections typically moved under twofold, but at worst by over 10⁵ (in Ge). By the later, fuller set of those repeats, about one in nine distances between the minima, and one in seven Huang–Rhys factors, moved by 10% or more. Searching 26 crossings in all coordinates changed their barriers by about 20% of their mean, and lowered 5 by over 0.1 eV. In a small cell, VASP's HSE06 repeated 172 sums of the two relaxation energies to 0.3% of their mean in the wider gaps, and to 0.5% in the narrower. In one more it ended in another electronic state, and was 55% higher. A barrier that rests on an extended curve is rough. Searching 61 defects again, with three times the random moves, found a lower state at 7 of their 183 stable charges (4%).", "definitions": "Q is the mass-weighted distance along the straight line from the higher charge's minimum (x = 0) to the lower's (x = 1). A charge's relaxation energy is its energy at the other's structure above its own minimum. Its phonon energy is from the cell's curvature along Q about that minimum, and its Huang–Rhys factor counts the phonons in its relaxation. A barrier on the curves is the least classical energy at which the two states meet, with the carrier at its band's edge. Tunnelling or a crossing off the line can make a real activation energy far lower, and a repulsive centre's field adds to it. Marcus's is (released − λ)²/4λ, for the mean relaxation energy λ, where the two are within twofold. A capture is inverted if it releases more than the final charge's relaxation energy. Light's energies are vertical ones, between the level and that band's edge. They're given where they lie in the gap and both charges keep the carrier on the defect, and don't show that it glows. A width is at half height, for a Gaussian. It takes one vibration along the line for all those in the cell, and so is narrower than they would give wherever soft and stiff ones both take part. A cross-section is for direct capture by many phonons alone, into one final structure, and is the coefficient over √(3kT/m), with the density-of-states mass. It leaves out capture through excited or hydrogen-like states, other vibrations, Auger capture and light, so a real one can be far larger. The carrier is taken to be in its band, though many oxides trap holes by themselves. A host's atom between the sites, with an empty site beside it, has sometimes just swung aside by about 1 Å, with its bonds whole. A small v is a vacancy.", "notes_with_values_in_HSE06_unless_they_name_another_method": ["Some of these results are doubtful; see the notes after them."], "band_gap_eV": {"HSE06": 3.21, "DD-r²SCAN": 3.69, "HISS": 4.06, "r²SCAN": 2.36}, "level_above_valence_band_eV": {"HSE06": 0.88, "DD-r²SCAN": 1.32, "HISS": 1.51, "r²SCAN": 0.41}, "distance_between_the_minima_u½Å": {"HSE06": 6.43, "DD-r²SCAN": 6.36, "HISS": 6.31, "r²SCAN": 6.43}, "longest_move_of_an_atom_Å": {"HSE06": 0.73, "DD-r²SCAN": 0.72, "HISS": 0.72, "r²SCAN": 0.73}, "part_of_each_relaxation_energy_from_ions_beyond_the_cell_eV": 0.14, "states": [{"charge": 1, "net_spin_μB": 2, "structure_in_HSE06": "One B lies 0.63 Å from a 4-fold site of Ga, with 1 F at 1.35 Å and 2 N at 1.47 Å. One F lies 0.72 Å from a 4-fold site of Ga, with 1 B at 1.35 Å, 4 N at 2.18 to 2.34 Å and 3 Ga at 2.62 to 2.81 Å. Those two atoms are 1.35 Å apart.", "relaxation_is_a_rough_one_from_an_extended_curve_in": "HSE06, DD-r²SCAN, HISS and r²SCAN", "relaxation_energy_eV": {"HSE06": 2.47, "DD-r²SCAN": 2.74, "HISS": 3.09, "r²SCAN": 1.93}, "phonon_energy_meV": {"HSE06": 37, "DD-r²SCAN": 38, "HISS": 39, "r²SCAN": 37}, "Huang_Rhys_factor": {"HSE06": 64.0, "DD-r²SCAN": 69.0, "HISS": 76.0, "r²SCAN": 50.0}}, {"charge": 0, "net_spin_μB": 1, "structure_in_HSE06": "One B lies 0.46 Å from a 4-fold site of Ga, with 1 F at 1.37 Å and 3 N at 1.62 to 1.64 Å. One F lies 0.92 Å from a 4-fold site of Ga, with 1 B at 1.37 Å and 4 N at 2.00 to 2.34 Å. Those two atoms are 1.37 Å apart.", "relaxation_energy_eV": {"HSE06": 1.22, "DD-r²SCAN": 1.2, "HISS": 1.26, "r²SCAN": 0.98}, "phonon_energy_meV": {"HSE06": 54, "DD-r²SCAN": 53, "HISS": 54, "r²SCAN": 52}, "Huang_Rhys_factor": {"HSE06": 22.0, "DD-r²SCAN": 22.0, "HISS": 22.0, "r²SCAN": 18.0}}], "electron_capture": {"reaction": "B_Ga–F_i(+1) + e⁻ → B_Ga–F_i(0)", "centre": "attractive", "energy_released_eV": {"HSE06": 2.33, "DD-r²SCAN": 2.37, "HISS": 2.54, "r²SCAN": 1.95}, "barrier_rests_on_an_extended_curve_in": "DD-r²SCAN", "barrier_on_the_curves_eV": {"HSE06": "not found, as the level stops moving", "DD-r²SCAN": "1.1 to 1.8, by where the extension begins", "HISS": "not found, as the level stops moving", "r²SCAN": "not found, as the level stops moving"}, "Marcus's_barrier_eV": {"r²SCAN": 0.04}, "emitted_light_eV": {"HSE06": 1.11, "DD-r²SCAN": 1.17, "HISS": 1.28, "r²SCAN": 0.97}, "its_width_at_0_K_eV": {"DD-r²SCAN": 0.29, "HISS": 0.31}, "no_cross_section": "The curves give none."}, "hole_capture": {"reaction": "B_Ga–F_i(0) + h⁺ → B_Ga–F_i(+1)", "centre": "neutral", "energy_released_eV": {"HSE06": 0.88, "DD-r²SCAN": 1.32, "HISS": 1.51, "r²SCAN": 0.41}, "barrier_rests_on_an_extended_curve_in": "HSE06, DD-r²SCAN, HISS and r²SCAN", "Marcus's_barrier_eV": {"r²SCAN": 0.19}, "absorbed_light_that_frees_the_carrier_eV": {"HSE06": 2.11, "DD-r²SCAN": 2.52, "HISS": 2.78, "r²SCAN": 1.4}, "doubts_on_the_cross_section": "The coupling along the line is very weak, as it is where symmetry forbids it, so other vibrations, or a band just past the edge, may carry the capture.", "direct_multiphonon_cross_section_at_300_K_cm²": {"HSE06": "under 1e-24", "DD-r²SCAN": "under 1e-24", "HISS": "under 1e-24", "r²SCAN": "under 1e-24"}, "in_HSE06": {"coupling_eV_per_u½Å": 0.0013, "coupling_taken_at": "B_Ga–F_i(+1)", "Sommerfeld_factor_at_300_K": 1.0}}, "agreement_between_methods": {"the_level_lies": {"in the gap's lower half": "HSE06, DD-r²SCAN, HISS and r²SCAN"}, "the_electron's_capture_is": {"inverted": "HSE06, DD-r²SCAN, HISS and r²SCAN"}, "the_hole's_capture_is": {"not inverted": "HSE06, DD-r²SCAN, HISS and r²SCAN"}, "range_of_λ_among_the_hybrids_as_percent_of_its_mean": 16}, "atoms_in_HSE06": {"orbital_that_takes_the_carrier": "By Löwdin's projections at x = 0.43 and one k-point, which can make like atoms differ, it has 64% on N4 (mostly p), 5% on N6 (mostly p) and 5% on N5 (mostly p), and 4% on the half of the atoms that is furthest from the defect.", "bonds_and_near_distances_that_change_most_Å_from_+1_to_0": ["N4–B1 2.911 → 1.635", "N2–B1 1.466 → 1.622", "N1–B1 1.466 → 1.622", "N4–Ga1 1.934 → 2.051", "Ga3–N2 2.085 → 2.010", "N1–Ga2 2.084 → 2.011"], "columns": "atom | place at x = 0, in Å from the defect's middle | move to x = 1, in Å | moments at x = 0 and 1, in μB | Bader charges likewise", "nearest_atoms": ["B1 | 0.00 0.56 -0.38 | 0.00 -0.09 0.54 | 0.01 0.01 | 2.33 2.27", "F1 | 0.00 -0.56 0.38 | 0.00 -0.29 -0.63 | 0.11 0.07 | -0.87 -0.89", "N1 | -1.35 1.02 -0.69 | -0.02 0.01 0.20 | 0.00 0.00 | -1.92 -1.80", "N2 | 1.36 1.01 -0.69 | 0.02 0.01 0.19 | 0.00 0.00 | -1.92 -1.80", "N3 | 0.00 -2.33 -0.89 | 0.00 -0.38 -0.09 | 0.75 0.72 | -1.19 -1.19", "N4 | 0.00 0.07 2.49 | 0.00 0.18 -0.71 | 0.73 0.00 | -1.22 -1.78", "Ga1 | 0.01 -1.86 2.65 | 0.00 0.17 -0.21 | 0.02 0.00 | 1.72 1.68", "Ga2 | -3.07 0.04 -0.02 | 0.01 0.01 0.03 | 0.00 0.00 | 1.69 1.68", "Ga3 | 3.07 0.04 -0.01 | -0.01 0.01 0.03 | 0.00 0.00 | 1.69 1.68", "N5 | -1.61 0.98 4.60 | 0.03 0.00 -0.09 | 0.04 0.00 | -1.68 -1.69", "N6 | 1.62 0.97 4.61 | -0.04 -0.01 -0.08 | 0.04 0.00 | -1.68 -1.69"]}, "curves_in_HSE06": {"columns": "x | Q in u½Å | the cell's energy in eV above its own minimum, of B_Ga–F_i(+1) | of B_Ga–F_i(0). Brackets mark a point that the curve leaves out, as one charge's electrons are changing their state there or before it, and a dash one that wasn't obtained.", "points": ["-0.65 | -4.21 | 2.531 | (3.546)", "-0.45 | -2.90 | 1.355 | (2.465)", "-0.28 | -1.83 | 0.583 | 1.741", "-0.14 | -0.92 | 0.153 | 1.310", "0.00 | 0.00 | 0.000 | 1.081", "0.14 | 0.92 | 0.145 | 1.027", "0.29 | 1.84 | 0.522 | 1.074", "0.43 | 2.76 | 0.996 | 1.081", "0.57 | 3.68 | 1.418 | 0.918", "0.71 | 4.59 | (1.595) | 0.578", "0.86 | 5.51 | (1.261) | 0.194", "1.00 | 6.43 | (1.057) | 0.000", "1.13 | 7.27 | (1.315) | 0.274", "1.19 | 7.64 | (1.661) | 0.632", "1.26 | 8.11 | (2.469) | 1.458", "1.33 | 8.53 | (3.666) | 2.678"]}, "host_crystal": {"primitive_cell_Å": ["3.1839 0.0000 0.0000", "-1.5920 2.7574 0.0000", "0.0000 0.0000 5.1846"], "supercell_matrix": [[3, -1, 1], [-2, -3, 2], [1, -2, -2]], "nearest_image_Å": 12.6, "means_over_directions_in_r²SCAN": {"optical_permittivity": 5.43, "static_permittivity": 9.95, "mean_longitudinal_optical_phonon_meV": 91}, "masses_of_one_band_and_valley_in_HSE06": {"electron": {"density_of_states": 0.2, "harmonic_mean": 0.2}, "hole": {"density_of_states": 1.4, "harmonic_mean": 0.51}}}, "notes_on_the_results": {"notes_with_values_in_HSE06_unless_they_name_another_method": ["The search for starts, in HSE06 or r²SCAN, met a state well under its own lowest B_Ga–F_i(+1), at this charge or another, in which the host had rearranged further or another defect had formed. That state wasn't taken as a start.", "This B_Ga–F_i(0) lies 0.04 eV above the lowest that was found at that charge. The level between the two charges' lowest states is at 0.84 eV from the valence band's edge.", "When the lowest B_Ga–F_i(0) was given a hole, a carrier stayed spread over the cell as it relaxed.", "In HSE06, HISS and r²SCAN the level stops moving along the line before it reaches the conduction band. An excited state, which an extended curve may follow, or other motions could still take it there, so this doesn't show that electrons are captured slowly.", "In HSE06 and r²SCAN the carrier moves to other atoms on the way to the conduction band, and the curves follow it. Its first orbital might still reach the band.", "In HSE06, DD-r²SCAN and HISS an atom moves by over 0.6 Å, so one straight vibration describes the change only roughly.", "In r²SCAN a curve has a hump between the minima, so the straight line is a poor path, and its barriers, phonon energies and cross-sections may be far off."]}, "run_times": ["HSE06 relaxation and search for lower electronic states in our DFT code, 4 runs (157 atoms): 25 to 44 s each on one H100.", "HSE06 in our DFT code: both charges' relaxations, the points of both curves, and the searches for lower electronic states (157 atoms): 394 s on one H100.", "HSE06 relaxation of the perfect supercell, and band edges in the primitive cell, in our DFT code (156 atoms): 16 s on one H200.", "HSE06 electron–phonon couplings with the band edges in our DFT code (157 atoms): 92 s on one H100.", "DD-r²SCAN in our DFT code: both charges' relaxations, the points of both curves, and the searches for lower electronic states (157 atoms): 358 s on one H100.", "DD-r²SCAN relaxation of the perfect supercell, and band edges in the primitive cell, in our DFT code (156 atoms): 23 s on one H200.", "HISS in our DFT code: both charges' relaxations, the points of both curves, and the searches for lower electronic states (157 atoms): 341 s on one H100.", "HISS relaxation of the perfect supercell, and band edges in the primitive cell, in our DFT code (156 atoms): 27 s on one H200.", "r²SCAN in our DFT code: both charges' relaxations, the points of both curves, and the searches for lower electronic states (157 atoms): 1,815 s on 32 vCPUs (AMD EPYC 9755).", "r²SCAN relaxation of the perfect supercell, and band edges in the primitive cell, in our DFT code (156 atoms): 24 s on 32 vCPUs (AMD EPYC)."]}